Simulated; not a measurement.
{"formula": "LiYbF4", "space_group": "I4_1/a", "property": "band gap", "method": {"name": "HSE06, without phonons or spin–orbit coupling", "program": "dft", "known_error": "We have no test on such magnets, and in our tests on 44 magnetic insulators of 3d metals HSE06 missed the measured gap by 0.7 eV on average."}, "notes": ["Spin–orbit coupling, which is left out, splits a partly filled f shell, and may change this gap markedly.", "The remaining notes are on the crystal's structure and ground state.", "r²SCAN binds trivalent Yb too weakly, by about 0.6 eV for each Yb atom beyond its usual error, and divalent YbCl₂ by 0.4, in our tests against measurement. It also puts Yb's filled 4f levels too high, which narrows the gap of a compound of divalent Yb or closes it.", "r²SCAN can choose the wrong magnetic order, or give one to a crystal that really has none."], "caution": "The crystal's structure or ground state is in some doubt; see the notes after the results.", "structure": {"origin_choice": 2, "cell": {"a": 5.114, "c": 10.562}, "sites": [["Li", "4a", 0, 0.25, 0.125], ["Yb", "4b", 0, 0.25, 0.625], ["F", "16f", 0.1691, 0.0296, 0.7921]], "relaxed_in": "r²SCAN", "starting_structure": "a measured one from the Crystallography Open Database"}, "values": {"band_gap_eV": 6.7, "gap_type": "direct", "valence_top_at": "Γ", "conduction_bottom_at": "Γ", "least_direct_gap_eV": 6.7, "band_gap_with_spin_orbit_eV": null}, "ground_state": {"method": "r²SCAN", "program": "dft", "energy_above_hull_meV_per_atom": 0, "band_gap_eV": 1.24, "band_gap_with_spin_orbit_eV": 0.9, "magnetic_order": "ferromagnetic", "kind_of_order_is_decided_in_this_method": false}, "notes_on_the_results": {"notes": ["Both edges belong to the minority spin.", "HSE06 with spin–orbit coupling isn't set up here for magnets. The change that the coupling makes in r²SCAN would leave a gap of 6.36 eV, but what it does to this partly filled shell there needn't hold in HSE06.", "The remaining notes are on the crystal's structure and ground state.", "The magnetic order is undecided, since the lowest states are too close to rank with confidence.", "The gap depends on the order: in r²SCAN and on the same k-points, another state, with opposed spins and no net moment, has a gap that is 0.05 eV wider."]}, "run_times": {"this_property": ["HSE06 single point (12 atoms, 4×4×4 k-mesh, spin-polarised): 93 s on 16 vCPUs (AMD EPYC)."]}}